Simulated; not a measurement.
{"formula": "FrRbTeF6", "space_group": "P3", "property": "relaxed structure and formation energy", "method": {"name": "r²SCAN", "program": "dft", "known_error": "On oxides and halides in our tests, it missed measured formation enthalpies by 0.07 eV per atom and volumes by 1% on average."}, "notes": ["The values with spin–orbit coupling rest on a further run, with no atom moved. All the others leave it out.", "The hull is built from a list of measured and predicted phases of these elements, in the same method. Most of those were relaxed by a learned potential and then loosely by DFT, which in a few left the potential's cell as it was.", "A label such as F1 counts that element's sites, in the structure's order.", "Our list of phases has no other structure of this formula, so none was compared.", "Nearly all the compounds of Fr from which the hull is built are copies of like elements' compounds, so a missing competing phase is likelier than usual.", "Francium has no stable isotope, so this crystal is radioactive.", "The gap of a halide in r²SCAN is typically 25 to 35% too narrow, by our tests.", "With spin–orbit coupling a gap in r²SCAN is usually too narrow, so it needn't be nearer the real one than the gap without."], "values": {"formation_energy_eV_per_atom": -2.629, "energy_above_hull_meV_per_atom": 3, "band_gap_eV": 5.25, "gap_is_direct": false, "least_direct_gap_eV": 5.26, "density_g_per_cm3": 5.29, "volume_Å3_per_atom": 19.2, "magnetic_order": "none", "formation_energy_with_spin_orbit_eV_per_atom": -2.62, "band_gap_with_spin_orbit_eV": 4.99, "least_direct_gap_with_spin_orbit_eV": 5.11, "dimensions_of_bonding": 3, "is_polar": true, "nearest_neighbours_Å": {"Te–F": 1.97, "Rb–F": 2.87, "Fr–F": 3.1}, "neighbours": {"Fr": "12 F at 3.10 to 3.67 Å", "Rb": "9 F (3 at 2.87, 3 at 2.89 and 3 at 3.20 Å) [3 more F at 3.60 Å]", "Te": "6 F (3 at 1.97 and 3 at 2.16 Å)", "F1": "1 Te at 2.16 Å, 2 Rb at 2.87 and 2.89 Å and 2 Fr at 3.10 and 3.67 Å", "F2": "1 Te at 1.97 Å, 1 Rb at 3.20 Å and 2 Fr at 3.20 and 3.34 Å"}, "shortest_distances_of_other_pairs_Å": {"Fr–Te": 4.0}, "lowest_mixture_of_other_formulas": [{"formula": "FrTeF5", "space_group": "Pnma", "share_of_atoms": 0.778, "formation_energy_eV_per_atom": -2.564, "structure_is_by_analogy": true}, {"formula": "RbF", "space_group": "Fm-3m", "share_of_atoms": 0.222, "formation_energy_eV_per_atom": -2.87, "structure_is_from": "the Materials Project"}], "energy_above_that_mixture_meV_per_atom": 3}, "structure": {"cell": {"a": 6.701, "c": 4.442}, "sites": [["Fr", "1a", 0, 0, 0], ["Rb", "1b", "1/3", "2/3", 0.3968], ["Te", "1c", "2/3", "1/3", 0.7672], ["F", "3d", 0.0223, 0.4686, 0.8937], ["F", "3d", 0.4113, 0.2364, 0.4774]], "relaxed_in": "r²SCAN", "before_relaxation": {"source": "a guess, made by putting other elements into another crystal's structure, with its cell estimated from like compounds, by learned potentials and a fit to DFT's volumes", "space_group": "P3", "cell": {"a": 6.583, "c": 4.568}, "sites": [["Fr", "1a", 0, 0, 0], ["Rb", "1b", "1/3", "2/3", 0.3937], ["Te", "1c", "2/3", "1/3", 0.7545], ["F", "3d", 0.0265, 0.4638, 0.8895], ["F", "3d", 0.4024, 0.2343, 0.4688]]}}, "notes_on_the_results": {"notes": ["DFT reaches this structure both by itself and after a learned potential has taken the relaxation's first steps. No distortion of lower symmetry was looked for, except any that an order of spins or orbitals brings, so the crystal may be unstable against one.", "The formation energy is relative to bcc Fr (a calculated form, as the solid has never been made), bcc Rb, trigonal Te and F₂ molecules.", "The relaxed crystal is itself among the listed phases, one built by analogy with a form of CsRbTeF₆.", "No moments survive from a start with parallel spins.", "The band gap is indirect, from a point near k = (0.67, −0.33, 0.45) to L. The least direct gap lies at a point near k = (0.67, −0.33, 0.49). Here k is in the reciprocal axes of the conventional cell."]}, "run_times": {"relaxation_and_ground_state": ["The learned potential PET-MAD, first guess at the structure, which DFT may not use (9 atoms): 11 s on 4 vCPUs (AMD EPYC).", "r²SCAN single point, 4 runs (9 atoms): from 13 s (36 k-points) to 46 s (48 k-points, spin-polarised) on 4 vCPUs (Intel Xeon), summing to 2.3 min.", "r²SCAN relaxation, 2 runs (9 atoms): 67 s (36 k-points, 5 steps) and 3.9 min (48 k-points, 19 steps) on 4 vCPUs (Intel Xeon).", "r²SCAN single point with band energies, 2 runs (9 atoms, 48 k-points): 23 s (bands at 17 k-points) and 38 s (bands at 60 k-points) on 4 vCPUs (Intel Xeon).", "r²SCAN+SOC single point with band energies (9 atoms, 36 k-points, bands at 11 k-points): 91 s on 4 vCPUs (Intel Xeon).", "r²SCAN+SOC single point with band energies (9 atoms, 36 k-points, with a search for the band edges over many further k-points): 3.3 min on 16 vCPUs (Intel Xeon).", "Together these used 93 vCPU-minutes."]}}